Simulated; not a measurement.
{"property": "binding energies and charge levels of a defect pair", "host": "3C-SiC", "formula": "SiC", "space_group": "F-43m", "defect": "Al on a site of Si next to P on a site of Si", "symbol": "Al_Si–P_Si", "method": "The defects' values and the gaps are calculated by DFT, and not measured. The main ones are the hybrid HSE06's, with r²SCAN's beside them where those were obtained. The program is the DFT code, a plane-wave PAW code, at 420 eV, with one mean-value k-point in each supercell. In every functional the cell is held at r²SCAN's lattice, and the host's sites and the distances between them are r²SCAN's. At each charge r²SCAN relaxed many starts in the small cell (sites, bonds made or broken, spins and random moves), and the best of those in the main cell. HSE06 then relaxed the best few at the charges that might be stable, with further starts where a carrier might settle on one atom. In the main cell the lowest states' energies add r²SCAN's change from that k-point to a 2×2×2 mesh. Charged cells have Kumagai and Oba's correction (Phys. Rev. B 89, 195205), by our own code, with the static permittivity. Band edges are the perfect crystal's in the same functional, a hybrid's from a coarse mesh plus r²SCAN's change to a fine one, and they aren't shifted to the measured gap. As a check of the size, r²SCAN's lowest structures were relaxed again in the large cell. There is no spin–orbit coupling, dispersion term or vibrational energy. Each run's spin is collinear and fixed. Open shells with no net spin were tried only on dangling bonds in a covalent crystal, or where some moments had turned over by themselves. Holes on separate anions were mostly tried only with parallel spins, so their net spin is undecided.", "known_error": "Against 60 measured levels of pairs, most of them in Si and none a deep one in an oxide, this method's HSE06 missed by 0.09 eV on average and by at most 0.42, so close levels or spins may be in the wrong order, and 14 of the 60 came out metastable or at or beyond a band's edge. Against 18 measured binding energies HSE06 missed by 0.21 eV on average and by at most 0.74, nearly always binding too strongly. Other functionals' values weren't checked against measurements. Levels in wide-gap oxides and nitrides are probably less sure, since they move with the share of exact exchange. The large cell moved about 95% of r²SCAN's levels and bindings by 0.09 eV or less, though it tends to move a layered host's further. Searching 61 defects again, with three times the random moves, found a lower state in HSE06 for 5 of them, by 0.2 to 0.5 eV, and at 7 of 183 stable charges.", "definitions": "The two parts are nearest neighbours of their kinds of site, and an interstitial lies beside its partner or on an atom beside it. A binding energy is the separate parts' energy less the pair's, so it's positive where they attract. At a fixed charge the parts share it in the cheapest way that their counted states allow, which may leave a hole (h⁺) or an electron (e⁻) to the crystal. At a given Fermi level each has its own stable charge, and electrons come and go at that level. A neutral defect is the lowest of its neutral state and its charged ones with their carriers given to the crystal, at the band's edge or self-trapped. Each charge has the lowest sites, shape and spin that were found for it, so a level may join states on unlike sites. Levels are thermodynamic. Stable charges, structures and unlabelled values are HSE06's. A level at or just beyond an edge is of a localised state, and may lie inside the real gap, above all where HSE06's is too narrow. Another functional's values are for the same charges, from its own valence band, and may lie outside its own gap. They're left out where no such state was obtained in it, or its lowest isn't counted. A state isn't counted if a carrier has over 30% of its weight spread on the far half of the atoms, so shallow, hydrogen-like levels are missing, and such a donor or acceptor shows as charged across the gap. Nor is one in which the host breaks down at an extreme charge, by joining its anions with more holes than the parts bring or by further atoms leaving their sites, though most that have a milder charge's shape do count, as do most pairs with v_O at +2. Such states weren't searched in full. A state's energy is its cell's less the perfect cell's, with its electrons exchanged at the valence band's top and no reservoir for its atoms. Its nearest atoms are in Å from its middle. An atom's moment is the spin in its share of the cell, which can be a neighbour's dangling bond's. A small v is a vacancy.", "notes_with_values_in_HSE06_unless_they_name_another_method": ["Some of these results are doubtful; see the notes after them."], "band_gap_eV": {"HSE06": 2.23, "r2SCAN": 1.71}, "binding_energies": {"at_fixed_charge": [{"reaction": "Al_Si(-1) + P_Si(+1) → Al_Si–P_Si(0)", "binding_eV": {"HSE06": 0.49, "r2SCAN": 0.49, "r2SCAN_in_the_large_cell": 0.48}}], "by_fermi_level_in_HSE06": [{"fermi_level": "the valence band's top", "reaction": "Al_Si(0) + P_Si(+1) + e⁻ → Al_Si–P_Si(0)", "binding_eV": {"HSE06": 0.26}}, {"fermi_level": "mid-gap", "reaction": "Al_Si(-1) + P_Si(+1) → Al_Si–P_Si(0)", "binding_eV": {"HSE06": 0.49}}, {"fermi_level": "the conduction band's bottom", "reaction": "Al_Si(-1) + P_Si(+1) → Al_Si–P_Si(0)", "binding_eV": {"HSE06": 0.49}}], "between_neutral_defects_in_HSE06": {"binding_eV": {"HSE06": 2.48}, "with_their_carriers_in_the_crystal": ["P_Si(+1)"]}, "further_apart_in_r2SCAN": {"charge": 0, "about": "Some pairings beyond nearest neighbours, on the nearest pair's kinds of site, each relaxed once at its spin, with no search. A negative energy means that it's bound more strongly.", "pairings": [{"sites_apart_Å": 4.36, "energy_above_the_nearest_pair_eV": {"r2SCAN": 0.16}}]}}, "stable_charges_in_HSE06": [0], "charge_transition_levels": [], "parts_alone": {"Al_Si": {"stable_charges_in_HSE06": [0, -1], "charge_transition_levels": [{"transition": "(0/-1)", "above_valence_band_eV": {"HSE06": 0.24}, "below_conduction_band_in_HSE06_eV": 1.99}]}, "P_Si": {"stable_charges_in_HSE06": [1], "charge_transition_levels": []}}, "states": [{"method": "HSE06, with r²SCAN's change to the finer mesh in its energy", "charge": 0, "stable_for_fermi_levels_eV": [0.0, 2.23], "net_spin_μB": 0, "structure": "One P lies on a 4-fold site of Si, with 4 C at 1.78 to 1.83 Å. One Al lies on a 4-fold site of Si, with 4 C at 1.97 to 2.01 Å. Those two atoms are 3.09 Å apart.", "energy_eV": {"HSE06": -20.198}, "of_which_Kumagai_Oba_correction_eV": 0, "nearest_atoms": ["P -1.09 -0.02 1.09", "Al 1.09 0.02 -1.09", "C -0.09 -1.09 0.09", "C -2.16 -1.05 2.16", "C -2.14 1.05 0.04", "C -0.04 1.05 2.14", "C 2.23 1.14 0.05", "C -0.05 1.14 -2.23", "C 2.22 -1.14 -2.22"]}], "search": {"charges_tried": [-2, -1, 0, 1, 2], "r2SCAN_relaxations_in_the_small_cell": 195, "r2SCAN_relaxations_in_the_main_cell": 7, "HSE06_relaxations": 1}, "host_crystal": {"lattice": "relaxed in r²SCAN", "primitive_cell_Å": ["2.1781 -2.1781 0.0000", "-2.1781 0.0000 -2.1781", "2.1781 2.1781 0.0000"], "atoms_Å": ["Si 0.0000 0.0000 0.0000", "C 1.0891 -1.0891 -1.0891"], "static_permittivity_in_r2SCAN_xx_yy_zz": [9.8, 9.8, 9.8], "supercells": {"small": {"atoms": 90, "nearest_image_Å": 10.2}, "main": {"atoms": 216, "nearest_image_Å": 13.1, "matrix": [[-3, 0, 3], [-3, 0, -3], [-3, -6, -3]], "k_point": [0.23, -0.23, -0.25]}, "large": {"atoms": 512, "nearest_image_Å": 17.4}}}, "notes_on_the_results": {"notes_with_values_in_HSE06_unless_they_name_another_method": ["Al_Si(0) is at one k-point alone, with no change to the finer mesh."]}, "run_times": ["search of many r²SCAN relaxations, four at a time, in the small cell, 9 runs (90 atoms): 317 to 886 s each on 16 vCPUs (AMD EPYC).", "r²SCAN relaxation, in the main cell, 9 runs: 47 to 133 s each on 8 vCPUs (AMD EPYC).", "HSE06 band edges, in the primitive cell (2 atoms): 6 s on 32 vCPUs (AMD EPYC).", "r²SCAN band edges, in the primitive cell, 2 runs (2 atoms): 4 to 17 s each on 32 vCPUs (AMD EPYC).", "HSE06 relaxation, in the main cell, 2 runs: 5 to 6 s each on one H100.", "r²SCAN single point, in the main cell on 2×2×2 k-points, 4 runs: 59 to 85 s each on 16 vCPUs (AMD EPYC).", "r²SCAN single point, in the main cell: 32 s on 8 vCPUs (AMD EPYC).", "r²SCAN relaxation, in the large cell, 2 runs: 6 s each on one H100."]}